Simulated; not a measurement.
{"formula": "Y2SnS", "space_group": "R-3m", "property": "band gap", "method": {"name": "HSE06, without phonons or spin–orbit coupling, but for the values that name the coupling", "program": "dft", "known_error": "In our tests HSE06 closed several narrow gaps, of up to 0.3 eV, and an optical one of 0.75 eV. A zero can also be false where the real crystal has a lower symmetry."}, "notes": ["The calculation keeps the crystal's symmetry, so it could miss a gap that needs orbitals or charges to order, or atoms to pair."], "structure": {"cell": {"a": 4.132, "c": 20.797}, "sites": [["Y", "6c", 0, 0, 0.2441], ["Sn", "3a", 0, 0, 0], ["S", "3b", 0, 0, 0.5]], "relaxed_in": "r²SCAN", "starting_structure": "a calculated one from the Alexandria database"}, "values": {"band_gap_eV": 0.0, "band_gap_with_spin_orbit_eV": 0.0}, "ground_state": {"method": "r²SCAN", "program": "dft", "energy_above_hull_meV_per_atom": 89, "band_gap_eV": 0.0, "band_gap_with_spin_orbit_eV": 0.0, "magnetic_order": "none"}, "notes_on_the_results": {"notes": ["When HSE06 is made self-consistent with spin–orbit coupling, there is still no gap."]}, "run_times": {"this_property": ["HSE06 single point with band energies (4 atoms, 196 k-points, bands at 5 k-points): 19 s on 16 vCPUs (Intel Xeon).", "r²SCAN+SOC single point with band energies (4 atoms, 256 k-points, with a search for the band edges over many further k-points): 5 s on 16 vCPUs (Intel Xeon).", "HSE06+SOC single point with band energies (4 atoms, 196 k-points, bands at 2 k-points): 80 s on 16 vCPUs (Intel Xeon).", "Together these used 28 vCPU-minutes."]}}